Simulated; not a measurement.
{"formula": "GdY2Mg3ZnTl2", "space_group": "Amm2", "property": "relaxed structure and formation energy", "method": {"name": "r²SCAN", "program": "our DFT code", "known_error": "On alloys and other crystals with few anions or none in our tests, it missed measured formation enthalpies by 0.05 eV per atom and volumes by 1.5% on average. Its competing phases and elements may have used any of our builds. Put on one zero, their energies agreed within 0.13 meV per atom in nine of ten, but about one magnetic run in fifty ended in another state."}, "notes": ["A learned potential took the relaxation's first steps, and DFT finished it. No distortion of lower symmetry was looked for, except any that an order of spins or orbitals brings, so the crystal may be unstable against one.", "The values with spin–orbit coupling rest on a further run, with no atom moved and the spins started along c. All the others leave it out. In our tests on six compounds, our DFT code and VASP differed by 0.01 eV per atom on average in the coupling's effect on the formation energy.", "The hull is built from a list of measured and predicted phases of these elements, in the same method. Most of those were relaxed by a learned potential and then loosely by DFT, which in a few left the potential's cell as it was.", "In our tests the cohesive energies of 22 transition metals missed by 0.4 eV per atom on average, and a compound carries its elements' errors in proportion.", "Without spin–orbit coupling, which lowers free atoms of Tl, Pb, Bi and Po, the cohesive energy is too high.", "The states at the Fermi level are averaged over about 0.1 eV.", "A label such as Mg1 counts that element's sites, in the structure's order.", "Our list of phases has no other structure of this formula, so none was compared.", "r²SCAN can choose the wrong magnetic order in a metal."], "values": {"formation_energy_eV_per_atom": -0.408, "energy_above_hull_meV_per_atom": 0, "cohesive_energy_eV_per_atom": 2.97, "band_gap_eV": 0.0, "states_at_fermi_level_per_eV_per_atom": 0.38, "unenhanced_sommerfeld_coefficient_mJ_per_K2_per_mol_of_atoms": 0.9, "density_g_per_cm3": 6.62, "volume_Å3_per_atom": 24.59, "magnetic_order": "antiferromagnetic", "kind_of_order_is_decided_in_this_method": true, "net_moment_μB_per_formula_unit": 0.0, "formation_energy_with_spin_orbit_eV_per_atom": -0.444, "band_gap_with_spin_orbit_eV": 0.0, "states_at_fermi_level_with_spin_orbit_per_eV_per_atom": 0.38, "dimensions_of_bonding": 3, "is_polar": true, "nearest_neighbours_Å": {"Mg–Zn": 2.87, "Mg–Tl": 2.93, "Y–Zn": 3.1, "Gd–Zn": 3.11}, "neighbours": {"Gd": "1 Zn at 3.11 Å, 4 Tl at 3.22 Å, 6 Mg (2 at 3.46 and 4 at 3.53 Å) and 4 Y (2 at 3.91 and 2 at 3.92 Å)", "Y": "1 Zn at 3.10 Å, 4 Tl at 3.20 Å, 6 Mg (2 at 3.48, 2 at 3.52 and 2 at 3.54 Å), 2 Y at 3.89 Å and 2 Gd at 3.91 and 3.92 Å", "Mg1": "2 Zn at 2.87 Å, 2 Tl at 2.94 Å, 2 Mg at 3.04 Å, 2 Gd at 3.46 Å and 4 Y at 3.54 Å", "Mg2": "2 Zn at 2.89 Å, 2 Tl at 2.93 Å, 2 Mg at 3.04 and 3.06 Å, 4 Y (2 at 3.48 and 2 at 3.52 Å) and 2 Gd at 3.53 Å", "Zn": "6 Mg (2 at 2.87 and 4 at 2.89 Å), 2 Y at 3.10 Å and 1 Gd at 3.11 Å", "Tl": "3 Mg (2 at 2.93 and 1 at 2.94 Å), 4 Y at 3.20 Å and 2 Gd at 3.22 Å"}, "lowest_mixture_of_other_formulas": [{"formula": "Y3Mg3ZnTl2", "space_group": "P-62m", "share_of_atoms": 0.667, "formation_energy_eV_per_atom": -0.421, "structure_is_from": "OQMD"}, {"formula": "GdMgTl", "space_group": "P-62m", "share_of_atoms": 0.222, "formation_energy_eV_per_atom": -0.415, "structure_is_from": "the Materials Project"}, {"formula": "GdMgZn", "space_group": "P-62m", "share_of_atoms": 0.111, "formation_energy_eV_per_atom": -0.274, "structure_is_by_analogy": true}], "energy_above_that_mixture_meV_per_atom": -4}, "structure": {"cell": {"a": 4.558, "b": 13.02, "c": 7.46}, "sites": [["Gd", "2a", 0, 0, 0], ["Y", "4d", 0, 0.2073, 0.3784], ["Mg", "2b", 0.5, 0, 0.3495], ["Mg", "4e", 0.5, 0.1173, 0.7024], ["Zn", "2a", 0, 0, 0.5826], ["Tl", "4e", 0.5, 0.1676, 0.0858]], "relaxed_in": "r²SCAN", "before_relaxation": {"source": "a calculated one from the Open Quantum Materials Database", "space_group": "Amm2", "cell": {"a": 4.565, "b": 13.047, "c": 7.509}, "sites": [["Gd", "2a", 0, 0, 0], ["Y", "4d", 0, 0.2069, 0.3786], ["Mg", "2b", 0.5, 0, 0.3491], ["Mg", "4e", 0.5, 0.1177, 0.7027], ["Zn", "2a", 0, 0, 0.5837], ["Tl", "4e", 0.5, 0.1672, 0.0854]]}}, "notes_on_the_results": {"notes": ["The formation energy is relative to ferromagnetic hcp Gd, hcp Y (ferromagnetic in r²SCAN, unlike the real metal; the moments lower that metal by about 40 meV per Y atom), hcp Mg, hcp Zn and hcp Tl."]}, "run_times": {"relaxation_and_ground_state": ["The learned potential PET-OMat, first guess at the structure, which DFT may not use (9 atoms): 10 s on 4 vCPUs (AMD EPYC).", "Our DFT code, r²SCAN single point, 4 runs (9 atoms, spin-polarised): from 28 s (45 k-points) to 54 s (240 k-points, light settings) on 4 vCPUs (Intel Xeon), summing to 3.0 min.", "Our DFT code, r²SCAN single point, 8 runs (spin-polarised): from 8 s (18 atoms, 72 k-points, light settings) to 75 s (18 atoms, 216 k-points) on 16 vCPUs, summing to 4.2 min.", "Our DFT code, r²SCAN relaxation (9 atoms, 180 k-points, spin-polarised, 6 steps): 48 s on 16 vCPUs (Intel Xeon).", "Our DFT code, r²SCAN single point with band energies (18 atoms, 216 k-points, bands at 179 k-points, spin-polarised): 87 s on 16 vCPUs (AMD EPYC).", "Our DFT code, r²SCAN single point with density of states (18 atoms, 48 k-points, 384-point k-mesh for the density of states, spin-polarised): 73 s on 16 vCPUs (Intel Xeon).", "Our DFT code, r²SCAN+SOC single point with density of states (18 atoms, 48 k-points, 384-point k-mesh for the density of states): 5.9 min on 16 vCPUs (Intel Xeon).", "Together these used 3.8 vCPU-hours."]}}